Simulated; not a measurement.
{"formula": "SrPt2SnGe", "space_group": "P4/nmm", "property": "electric field gradients and quadrupole couplings", "method": {"name": "r²SCAN", "program": "dft", "known_error": "These runs use's own PAW data, which differ from the ground state's."}, "notes": ["The gradients are for atoms at rest. Vzz is the tensor's principal value of largest size. A coupling is the size of eQVzz/h, for the isotope's tabulated quadrupole moment Q (Stone, IAEA, INDC(NDS)-0833, 2021). A site's number counts its element's sites in the structure's order.", "Spin–orbit coupling is left out, which can move the gradients at and beside Pt and Sn. In our tests it moved some heavy elements' by next to nothing, and Bi's in Bi₂Se₃ by over half."], "caution": "Some of these results are doubtful; see the notes after them.", "structure": {"origin_choice": 2, "cell": {"a": 4.52, "c": 10.395}, "sites": [["Sr", "2c", 0.25, 0.25, 0.2368], ["Pt", "2a", 0.75, 0.25, 0], ["Pt", "2c", 0.25, 0.25, 0.646], ["Sn", "2b", 0.75, 0.25, 0.5], ["Ge", "2c", 0.25, 0.25, 0.8853]], "relaxed_in": "r²SCAN", "starting_structure": "a guess, made by putting other elements into another crystal's structure, and relaxing or resizing it with learned potentials"}, "values": {"sites": {"Sr": {"Vzz_1e21_V_per_m2": 1.88, "asymmetry": 0.0, "isotope": "87Sr", "quadrupole_coupling_size_MHz": 13.8, "highest_NQR_line_MHz": 2.31}, "Pt1": {"Vzz_1e21_V_per_m2": 15.1, "asymmetry": 0.0, "Vzz_axis": "along c"}, "Pt2": {"Vzz_1e21_V_per_m2": -8.13, "asymmetry": 0.0, "Vzz_axis": "along c (towards a neighbouring Ge)"}, "Sn": {"Vzz_1e21_V_per_m2": -12.9, "asymmetry": 0.0}, "Ge": {"Vzz_1e21_V_per_m2": -3.59, "asymmetry": 0.0, "isotope": "73Ge", "quadrupole_coupling_size_MHz": 17.0, "highest_NQR_line_MHz": 2.83}}}, "ground_state": {"method": "r²SCAN", "program": "dft", "energy_above_hull_meV_per_atom": 5, "magnetic_order": "none"}, "notes_on_the_results": {"notes": ["By Löwdin's projections in the DFT code, Pt1's d orbitals hold 9.05 electrons, and dxy + dx²−y² − (dxz + dyz)/2 − dz² is −0.08, with z along the axis of Vzz; Pt2's d orbitals hold 9.07 electrons, and dxy + dx²−y² − (dxz + dyz)/2 − dz² is −0.01, with z along the axis of Vzz. These counts move charge from anions to cations, so they compare only between sites with like neighbours, and to about 0.03 electron. A positive imbalance makes Vzz more positive, but uneven p orbitals, which aren't counted, often outweigh it.", "The gradient at Pt1 and Pt2 is what is left of large parts that cancel.", "At Sr, Sn and Ge, a coarser mesh of k-points may change the gradient by up to a quarter, or by 0.04 × 10²¹ V/m² where it is small.", "We haven't compared a gradient at Pt1 and Pt2 with measurement, so the known error doesn't cover it."]}, "run_times": {"this_property": ["r²SCAN single point with electric field gradients (10 atoms, 1,960 k-points): 2.9 min on 4 vCPUs (Intel Xeon).", "r²SCAN single point with electric field gradients on a coarser k-mesh as a check (10 atoms, 864 k-points): 81 s on 4 vCPUs (Intel Xeon).", "r²SCAN single point (10 atoms, 432 k-points): 27 s on 4 vCPUs (AMD EPYC).", "Together these used 19 vCPU-minutes."]}}